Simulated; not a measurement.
{"formula": "La8RuZn2", "space_group": "C2/m", "property": "electric field gradients and quadrupole couplings", "method": {"name": "r²SCAN", "program": "dft", "known_error": "In our tests on 74 crystals, 83 quadrupole couplings of various elements lay typically 10% from the measured ones, and within 25% four times in five, though small ones can be far off."}, "notes": ["The gradients are for atoms at rest. Vzz is the tensor's principal value of largest size. A coupling is the size of eQVzz/h, for the isotope's tabulated quadrupole moment Q (Stone, IAEA, INDC(NDS)-0833, 2021). A site's number counts its element's sites in the structure's order."], "caution": "Some of these results are doubtful; see the notes after them.", "values": {"sites": {"La1": {"Vzz_1e21_V_per_m2": -9.31, "asymmetry": 0.93, "Vzz_axis": "towards a neighbouring Ru", "isotope": "139La", "quadrupole_coupling_size_MHz": 46.4, "highest_NQR_line_MHz": 9.0}, "La2": {"Vzz_1e21_V_per_m2": -5.87, "asymmetry": 0.81, "Vzz_axis": "along b", "isotope": "139La", "quadrupole_coupling_size_MHz": 29.2, "highest_NQR_line_MHz": 5.82}, "La3": {"Vzz_1e21_V_per_m2": 5.2, "asymmetry": 0.36, "Vzz_axis": "at 60° to its shortest bond (to Zn)", "isotope": "139La", "quadrupole_coupling_size_MHz": 25.9, "highest_NQR_line_MHz": 5.47}, "La4": {"Vzz_1e21_V_per_m2": 5.17, "asymmetry": 0.72, "Vzz_axis": "at 65° to its shortest bond (to Ru)", "isotope": "139La", "quadrupole_coupling_size_MHz": 25.8, "highest_NQR_line_MHz": 5.21}, "Ru": {"Vzz_1e21_V_per_m2": 12.4, "asymmetry": 0.87, "isotope": "101Ru", "quadrupole_coupling_size_MHz": 138, "highest_NQR_line_MHz": 37.3}, "Zn": {"Vzz_1e21_V_per_m2": 2.52, "asymmetry": 0.48, "isotope": "67Zn", "quadrupole_coupling_size_MHz": 7.45, "highest_NQR_line_MHz": 2.14}}}, "structure": {"cell": {"a": 18.467, "b": 4.953, "c": 7.455, "beta": 93.14}, "sites": [["La", "4i", 0.096, 0, 0.4724], ["La", "4i", 0.1456, 0, 0.9882], ["La", "4i", 0.2844, 0, 0.6902], ["La", "4i", 0.4871, 0, 0.2265], ["Ru", "2a", 0, 0, 0], ["Zn", "4i", 0.3144, 0, 0.2724]], "relaxed_in": "r²SCAN", "starting_structure": "a calculated one from the Alexandria database"}, "ground_state": {"method": "r²SCAN", "program": "dft", "energy_above_hull_meV_per_atom": 60, "magnetic_order": "none"}, "notes_on_the_results": {"notes": ["At Ru and Zn, a coarser mesh of k-points may change the gradient by up to a quarter, or by 0.04 × 10²¹ V/m² where it is small.", "Where the asymmetry is near 1, Vzz's sign and axis say little."]}, "run_times": {"this_property": ["r²SCAN single point with electric field gradients, 2 runs (11 atoms): 12 s (288 k-points) and 28 s (588 k-points) on 16 vCPUs (AMD EPYC)."]}}